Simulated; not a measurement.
{"series": "H on the dangling bonds in a stack of HfO₂ on GaN(0001)", "what_changes": "the site", "about": "These values are gathered from the members' own records, and the series may have further members that aren't given here. A pair of members is compared in the methods that have both. The methods disagree on it if two put it in opposite orders, each by more than any stated margin, and it's otherwise too close to tell if one is within that margin. Signs are counted likewise. A percentage is null where the mean size is within the margin. Agreement between methods doesn't show that they're right.", "quantities": [{"quantity": "the binding energy against the free atoms or radicals, in eV, with the Fermi level at mid-gap in GaN", "methods_and_checks": ["Plane-wave PAW DFT, with waves that fade out about a cutoff of 510 eV and end at 561, the one k-point (¼, ¼, ¼) and 0.01 eV of Gaussian smearing. The meta-GGA r²SCAN and the screened hybrid HSE06 each relaxed all the atoms, at a fixed lattice. The learned potential PET-MAD proposed the forms. Each defect is in its lowest held charge, and a group such as OH is whole unless a note says otherwise. A layer's band edges are calculated apart, in the same functional on a k-mesh, and lined up by the potential at its inner atoms. They are the bulk material's, and lack a thin layer's confinement, though a monolayer's are those of the lone sheet. A crystal's have r²SCAN's shift from spin–orbit coupling, which nothing else has, and a glass's lie in the tails of its bands. Against 10 measured activation energies of H₂'s reaction with dangling bonds and of the H's loss, with zero-point terms, HSE06 was 0.35 eV off on average (16% of their size). That missed our marks, but beat predicting no change between like cases. The others' mean misses were: HISS 0.36 eV (17%), r²SCAN 0.39 eV (18%). At the Si and Ge of a channel, its barriers counted from H₂ in the gas were on average 0.33 eV too low (21%), and its energies to free an H atom 0.48 eV too high (18%). Some of the measured barriers count from H₂ dissolved in the oxide, which could move that first error by 0.1 eV (6%) either way. Those are all in Si, SiGe, SiC or SiO₂, and no other material's, passivant's or step's energy was checked. r²SCAN's anharmonic X–H stretches were on average 2.6% from 12 measured ones, some of them on free surfaces. That failed our check, as it did no better between like cases than predicting no change. Against 10 measured levels of dangling bonds at Si and SiC under SiO₂, HSE06 was 0.58 eV off on average (28% of the gap). That failed our check, as it did no better between like cases than predicting no change. On Si its +1/0 levels were on average 0.31 eV too low (28%), and its 0/−1 levels 0.13 eV too high (12%). On SiC those of a C adatom over a second-layer C, which may not be the measured centre, were 2.01 eV too high (62%). On the hollow site, which was tried afterwards, its +1/0 level was 0.43 eV too low (13%), and its 0/−1 level 0.92 eV too high (28%). Against 46 measured levels of main-group defects in bulk crystals, placed in the middle of such stacks' channels, HSE06 gave a value for 43, and was 0.13 eV off on average (7% of the gap). That missed our marks, but beat predicting no change between like cases. Against 24 measured levels of transition metals placed likewise, HSE06 was 0.18 eV off on average (13% of the gap). That passed our check. Against 9 measured levels in insulators, which are less surely assigned, HSE06 gave a value for 7, and was 0.54 eV off on average (8% of the insulator's calculated gap), mostly too low. That missed our marks, but beat predicting no change between like cases. Against 36 measured valence offsets at insulators, HSE06 was 0.73 eV off on average (36% of their size), mostly too low. That missed our marks, but beat predicting no change between like cases. HSE06's isotropic hyperfine couplings were a median of 22% from 9 measured ones. That missed our marks, but beat predicting no change between like cases. For HfO₂ on GaN(0001), the HSE06 barrier for holes from GaN into amorphous HfO₂, at its (0001) face, is 0.45 eV (75%) over the median of 5 laboratories' measurements, which span 1.1 eV. For HfO₂ on GaN(0001), the HSE06 barrier for holes from GaN into amorphous HfO₂, at its (000-1) face, is 0.71 eV (51%) under one laboratory's measurement."], "members": [{"member": "a dangling bond on Ga, backed by three N, at H165, 0.7 Å into the GaN from interface 1, the Ga face, (0001), of GaN under HfO₂", "note": "At mid-gap HSE06 has the charge +1 when bare, and 0 with the passivant. At the valence edge the capped site is only metastable, as HSE06 puts it 2.94 eV over the bare defect and a separate proton. The energies given are the capped site's, and no form with the H as a proton beside the bare defect is counted.", "HSE06": 2.21, "HISS": 2.27, "r²SCAN": 2.53}, {"member": "a dangling bond on N, backed by three Ga, at H166, 1.3 Å into the GaN from interface 2, the N face, (000-1), of GaN under HfO₂", "note": "At mid-gap HSE06 has the charge −1 when bare, and 0 with the passivant. Bare: In HSE06's charge +1 every held start rebonded, so that the defect left the site at which it was made, or spread into the glass. A level to a charge that stayed includes that rearrangement, which needn't be undone when the carrier returns.", "HSE06": 4.54, "HISS": 4.62, "r²SCAN": 4.36}, {"member": "a dangling bond on N, backed by three Ga, at H167, 1.2 Å into the GaN from interface 2, the N face, (000-1), of GaN under HfO₂", "note": "At mid-gap HSE06 has the charge −1 when bare, and 0 with the passivant.", "HSE06": 3.79, "HISS": 3.91, "r²SCAN": 3.63}, {"member": "a dangling bond on N, backed by three Ga, at H168, 1.3 Å into the GaN from interface 2, the N face, (000-1), of GaN under HfO₂", "note": "At mid-gap HSE06 has the charge −1 when bare, and 0 with the passivant.", "HSE06": 4.14, "HISS": 4.24, "r²SCAN": 3.98}], "agreement": {"margin": 0.05, "all methods": {"on_each_member's_sign": {"agree": 4, "disagree": 0}, "on_each_pair's_order": {"agree": 6, "disagree": 0}}, "HISS against HSE06": {"on_each_member's_sign": {"agree": 4, "disagree": 0}, "on_each_pair's_order": {"agree": 6, "disagree": 0}, "mean_difference": 0.09, "mean_absolute_difference_as_percent_of_the_mean_size": 2.5, "mean_absolute_difference_in_changes_between_members_as_percent_of_their_mean_size": 2.7}, "r²SCAN against HSE06": {"on_each_member's_sign": {"agree": 4, "disagree": 0}, "on_each_pair's_order": {"agree": 6, "disagree": 0}, "mean_difference": -0.045, "mean_absolute_difference_as_percent_of_the_mean_size": 5.6, "mean_absolute_difference_in_changes_between_members_as_percent_of_their_mean_size": 20.4}}}, {"quantity": "the energy that passivation takes up, in eV, with atoms exchanged with their elements and the Fermi level at mid-gap in GaN", "methods_and_checks": ["Plane-wave PAW DFT, with waves that fade out about a cutoff of 510 eV and end at 561, the one k-point (¼, ¼, ¼) and 0.01 eV of Gaussian smearing. The meta-GGA r²SCAN and the screened hybrid HSE06 each relaxed all the atoms, at a fixed lattice. The learned potential PET-MAD proposed the forms. Each defect is in its lowest held charge, and a group such as OH is whole unless a note says otherwise. A layer's band edges are calculated apart, in the same functional on a k-mesh, and lined up by the potential at its inner atoms. They are the bulk material's, and lack a thin layer's confinement, though a monolayer's are those of the lone sheet. A crystal's have r²SCAN's shift from spin–orbit coupling, which nothing else has, and a glass's lie in the tails of its bands. Against 10 measured activation energies of H₂'s reaction with dangling bonds and of the H's loss, with zero-point terms, HSE06 was 0.35 eV off on average (16% of their size). That missed our marks, but beat predicting no change between like cases. The others' mean misses were: HISS 0.36 eV (17%), r²SCAN 0.39 eV (18%). At the Si and Ge of a channel, its barriers counted from H₂ in the gas were on average 0.33 eV too low (21%), and its energies to free an H atom 0.48 eV too high (18%). Some of the measured barriers count from H₂ dissolved in the oxide, which could move that first error by 0.1 eV (6%) either way. Those are all in Si, SiGe, SiC or SiO₂, and no other material's, passivant's or step's energy was checked. r²SCAN's anharmonic X–H stretches were on average 2.6% from 12 measured ones, some of them on free surfaces. That failed our check, as it did no better between like cases than predicting no change. Against 10 measured levels of dangling bonds at Si and SiC under SiO₂, HSE06 was 0.58 eV off on average (28% of the gap). That failed our check, as it did no better between like cases than predicting no change. On Si its +1/0 levels were on average 0.31 eV too low (28%), and its 0/−1 levels 0.13 eV too high (12%). On SiC those of a C adatom over a second-layer C, which may not be the measured centre, were 2.01 eV too high (62%). On the hollow site, which was tried afterwards, its +1/0 level was 0.43 eV too low (13%), and its 0/−1 level 0.92 eV too high (28%). Against 46 measured levels of main-group defects in bulk crystals, placed in the middle of such stacks' channels, HSE06 gave a value for 43, and was 0.13 eV off on average (7% of the gap). That missed our marks, but beat predicting no change between like cases. Against 24 measured levels of transition metals placed likewise, HSE06 was 0.18 eV off on average (13% of the gap). That passed our check. Against 9 measured levels in insulators, which are less surely assigned, HSE06 gave a value for 7, and was 0.54 eV off on average (8% of the insulator's calculated gap), mostly too low. That missed our marks, but beat predicting no change between like cases. Against 36 measured valence offsets at insulators, HSE06 was 0.73 eV off on average (36% of their size), mostly too low. That missed our marks, but beat predicting no change between like cases. HSE06's isotropic hyperfine couplings were a median of 22% from 9 measured ones. That missed our marks, but beat predicting no change between like cases. For HfO₂ on GaN(0001), the HSE06 barrier for holes from GaN into amorphous HfO₂, at its (0001) face, is 0.45 eV (75%) over the median of 5 laboratories' measurements, which span 1.1 eV. For HfO₂ on GaN(0001), the HSE06 barrier for holes from GaN into amorphous HfO₂, at its (000-1) face, is 0.71 eV (51%) under one laboratory's measurement."], "members": [{"member": "a dangling bond on Ga, backed by three N, at H165, 0.7 Å into the GaN from interface 1, the Ga face, (0001), of GaN under HfO₂", "note": "At mid-gap HSE06 has the charge +1 when bare, and 0 with the passivant. At the valence edge the capped site is only metastable, as HSE06 puts it 2.94 eV over the bare defect and a separate proton. The energies given are the capped site's, and no form with the H as a proton beside the bare defect is counted.", "HSE06": 0.06, "HISS": 0.0, "r²SCAN": -0.2}, {"member": "a dangling bond on N, backed by three Ga, at H166, 1.3 Å into the GaN from interface 2, the N face, (000-1), of GaN under HfO₂", "note": "At mid-gap HSE06 has the charge −1 when bare, and 0 with the passivant. Bare: In HSE06's charge +1 every held start rebonded, so that the defect left the site at which it was made, or spread into the glass. A level to a charge that stayed includes that rearrangement, which needn't be undone when the carrier returns.", "HSE06": -2.27, "HISS": -2.36, "r²SCAN": -2.03}, {"member": "a dangling bond on N, backed by three Ga, at H167, 1.2 Å into the GaN from interface 2, the N face, (000-1), of GaN under HfO₂", "note": "At mid-gap HSE06 has the charge −1 when bare, and 0 with the passivant.", "HSE06": -1.53, "HISS": -1.65, "r²SCAN": -1.3}, {"member": "a dangling bond on N, backed by three Ga, at H168, 1.3 Å into the GaN from interface 2, the N face, (000-1), of GaN under HfO₂", "note": "At mid-gap HSE06 has the charge −1 when bare, and 0 with the passivant.", "HSE06": -1.87, "HISS": -1.98, "r²SCAN": -1.65}], "agreement": {"margin": 0.05, "all methods": {"on_each_member's_sign": {"agree": 3, "disagree": 1}, "on_each_pair's_order": {"agree": 6, "disagree": 0}}, "HISS against HSE06": {"on_each_member's_sign": {"agree": 3, "disagree": 0, "too_close_to_tell": 1}, "on_each_pair's_order": {"agree": 6, "disagree": 0}, "mean_difference": -0.095, "mean_absolute_difference_as_percent_of_the_mean_size": 6.6, "mean_absolute_difference_in_changes_between_members_as_percent_of_their_mean_size": 2.7}, "r²SCAN against HSE06": {"on_each_member's_sign": {"agree": 3, "disagree": 1}, "on_each_pair's_order": {"agree": 6, "disagree": 0}, "mean_difference": 0.108, "mean_absolute_difference_as_percent_of_the_mean_size": 16.6, "mean_absolute_difference_in_changes_between_members_as_percent_of_their_mean_size": 20.6}}}]}